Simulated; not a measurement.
{"formula": "CeIrIn", "space_group": "P-62m", "property": "orbital make-up of the electronic states", "method": {"name": "r²SCAN, with Löwdin's projections of the states", "program": "our DFT code", "known_error": "In our tests on 61 crystals, our DFT code and VASP agreed within 0.05 eV on a centre and 1 point on a share nine times in ten, but another choice of orbitals often changes a share by 10 to 60% of itself, and typically moves a centre by 0.1 eV, or by 0.3 for an early metal's d and 0.7 for a metal's p."}, "notes": ["Our DFT code projects the states on free atoms' orbitals, made orthogonal by Löwdin's method, and our own script averages over energy, so counts and shares are approximate.", "A shell's centre is the mean energy of the middle 80% of its filled states, over all its element's atoms, and its marks are the means around their 10% and 90% points. Its count includes its share of the bonds, so a formally empty shell has one too.", "Energies are from the Fermi level, and states are counted down to −12 eV, or −17 for Ce 5d, In 5s and In 5p. A shell may have gaps between its marks, so its centre is a mean and needn't be a level. Weight in a distant band can pull a mark far out, and the centre too.", "Densities of states are of both spins, and are converged to about 5%, except beside narrow peaks and in dips. Those at the Fermi level are averaged over about 0.1 eV, so beside a steep edge they take in its tail.", "The rest of the states lies in shells that aren't named, such as most elements' outer s, or in no orbital, as between the atoms. Most metals' empty p shells aren't projected on, so their neighbours' counts and shares take in part of that weight.", "The d shell of Ce is wide enough to take in part of the neighbours' states, so its weight in the filled states and at the Fermi level can be too high.", "These states are calculated without spin–orbit coupling, which would split Ce 4f, In 5p and Ir 5d.", "The remaining notes are on the crystal's structure and ground state.", "r²SCAN leaves the 4f electron of trivalent Ce at the Fermi level, which can make an insulator a metal. A partly filled 4f shell has several states in r²SCAN, and a calculation can end in one that is up to 0.1 eV per atom above the lowest."], "caution": "The crystal's structure or ground state is in some doubt; see the notes after the results.", "values": {"filled_shells": {"Ce 5d": {"electrons_per_atom": 2.4, "centre_eV": -2.53, "lower_mark_eV": -5.4, "upper_mark_eV": -0.3}, "Ce 4f": {"electrons_per_atom": 1.1, "centre_eV": -0.74, "lower_mark_eV": -2.5, "upper_mark_eV": -0.1}, "Ir 5d": {"electrons_per_atom": 8.0, "centre_eV": -2.44, "lower_mark_eV": -3.6, "upper_mark_eV": -1.3}, "In 5s": {"electrons_per_atom": 1.1, "centre_eV": -5.84, "lower_mark_eV": -7.8, "upper_mark_eV": -1.8}, "In 5p": {"electrons_per_atom": 1.9, "centre_eV": -2.62, "lower_mark_eV": -5.4, "upper_mark_eV": -0.3}}, "states_at_the_fermi_level_per_eV_per_atom": 1.23, "mean_states_per_eV_per_atom_in_ranges_from_the_fermi_level": {"−1.5 to 0 eV": 0.77, "−0.3 to 0 eV": 1.31, "0 to 0.3 eV": 1.1, "0 to 1.5 eV": 3.24}, "shares_at_the_fermi_level_percent": {"Ce 4f": 55, "Ce 5d": 19, "In 5p": 14, "Ir 5d": 7, "In 5s": 1, "the rest": 4}, "states_at_the_fermi_level_per_eV_per_atom_of_its_element": {"Ce 5d": 0.69, "Ce 4f": 2.02, "Ir 5d": 0.27, "In 5s": 0.03, "In 5p": 0.53}}, "structure": {"cell": {"a": 7.535, "c": 4.002}, "sites": [["Ce", "3f", 0.4129, 0, 0], ["Ir", "1a", 0, 0, 0], ["Ir", "2d", "1/3", "2/3", 0.5], ["In", "3g", 0.7496, 0, 0.5]], "relaxed_in": "r²SCAN", "starting_structure": "a calculated one from the Materials Project"}, "ground_state": {"method": "r²SCAN", "program": "our DFT code", "energy_above_hull_meV_per_atom": 0, "magnetic_order": "antiferromagnetic", "kind_of_order_is_decided_in_this_method": false}, "notes_on_the_results": {"notes": ["Within 1.5 eV of the Fermi level the density of states, per eV and atom and averaged over about 0.1 eV, is highest (5.87) at +0.85 eV. It stays above half of that from +0.33 to +1.08 eV. Within 1.5 eV of the Fermi level it is lowest (0.45) at −0.90 eV.", "The remaining notes are on the crystal's structure and ground state.", "The magnetic order is undecided, since the lowest states are too close to rank with confidence. DFT often gives a metal weak moments that the real one lacks, so this one's may not be real.", "Spin–orbit coupling takes the ground state's largest spin moment from 0.45 to 0.26 μB."]}, "run_times": {"this_property": ["Our DFT code, r²SCAN single point with density of states (18 atoms, 6×6×6 k-mesh, 10×10×10 k-mesh for the density of states, spin-polarised): 8.0 min on 16 vCPUs (AMD EPYC)."]}}